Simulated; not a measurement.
{"step": "Hf(NH)Cl2* → Hf(NH)Cl* + Cl*", "face": "HfN(100)", "about": "Part of a network of reactions for the thermal atomic layer deposition of HfN on itself. The slab was cut from the crystal at rev-vdW-DF2's lattice (a = 4.529 Å), and is 6.9 Å thick, with its lowest 50% of atoms held and Hf and N outermost. In rev-vdW-DF2 it had the lowest surface energy of 6 endings with the film's own formula, of 6 low-index faces that aren't polar, each in its smallest cell. In rev-vdW-DF2's tests of this slab with Cl, CO and an adatom, a finer k-mesh than the energies' moved an energy of adsorption by up to 0.02 eV (1.1%), a wider cell (where the site was the same) by 0.01 eV (0.6%), and more held layers by 0.07 eV (3.0%), where the percentages are of those energies' mean size. Its low work function can bring the program's warning of density in the vacuum, but 7.5 Å more vacuum moved the energies of NH₃, NH₂ and Br by at most 0.001 eV (0.1% of their binding). Vibrations are taken on a rigid slab, so by the reduced mass the stretch of a bond to one of its N, other than H's, can be a quarter or more too low.", "method": "Plane-wave PAW DFT in our DFT code. rev-vdW-DF2 made the structures and vibrations, from starts that learned potentials proposed, and r²SCAN+rVV10, optB88-vdW and RPBE are single points on those structures. optB88-vdW is close kin to rev-vdW-DF2, so their agreement shows little, and RPBE has no dispersion, so it binds large fragments too weakly. A star marks what is adsorbed. Each fragment is alone in its cell on a clean face, where a film that grows is crowded and rough. Energies are electronic, with no zero-point energy unless they say so. The slab is Hf40N40, with its lowest 40 atoms held, in a cell of 1.03 nm² by 25 Å, with a dipole correction. Its k-mesh is 2×2 shifted for structures and 3×3 for energies, which are extrapolated from a Gaussian smearing of 0.2 eV. Each energy had a search for lower electronic states. rev-vdW-DF2's also tested for a magnet, and the other methods have spin only where it found one. Wavenumbers are with the slab held still, so by the reduced mass the stretch of a bond to one of its atoms is too low, by up to about half where that atom is much the lighter. Reactants and products are each at their lowest found, and apart, from runs that aren't among those timed here. Atoms count as bonded within 1.22 times the sum of their covalent radii plus 0.1 Å, and hollows of different stacking aren't told apart.", "search": "The learned potential PET-MAD began 18 scans and 40 guesses with the bonds half made, and refined the lowest, which it also tried at 24 other places. Another learned potential climbed from 32 copies of the lowest tops. DFT tried 1 of the lowest paths, and a lower one may exist. Moves between sites and conformers are taken to be faster than the step. One calculator jumped between all these structures, which is the likely cause of any warning on its trajectory's energy.", "known_errors": ["Against 15 barriers of small molecules on Ru, Rh, Ir and NiAl, derived from measurements (three are those of functionals that match molecular beams, one of them RPBE), the mean absolute error was 0.41 eV (46% of the mean size) in rev-vdW-DF2, 0.50 (55%) in r²SCAN+rVV10, 0.35 (39%) in optB88-vdW and 0.16 (18%) in RPBE. On average rev-vdW-DF2 put the 7 from the gas 0.56 eV (77%) too low, the 5 splittings on the surface 0.29 eV (31%) too low and the 3 recombinations 0.28 eV (22%) too high. In rev-vdW-DF2, 29 differences between them of over 0.2 eV (0.87 on average) were 58% off, and 86% had the right sign. So rev-vdW-DF2 missed our pass mark (0.2 eV and 25%, with differences under 50% off and 85% right in sign). RPBE met it. Trends between faces are barely tested. No measured case had a halogen, a precursor or a large ligand, or was on Mo or a silicide.", "In all 26 whole reactions that were checked against tabulated enthalpies (of metal halides, carbonyls and RuO₄), all four methods put the way from the gaseous precursor to the film too far uphill, by a mean 1.6 to 1.9 eV a molecule (47% to 57% of the mean size). Their spread doesn't show this error, and how it's shared among the steps is unknown.", "A random 162 steps were searched again on PET-MAD alone, about three times as hard and from another seed. In rev-vdW-DF2 its top was over 0.1 eV lower (about 14% of a typical barrier) in 24, and that much higher in 11. Only 10 of the lower ones were converged saddles that lead to the products, and those were at most 0.5 eV lower.", "As a test of the program alone, VASP made r²SCAN+rVV10 single points on the same structures for 1099 steps of smaller fragments without spin. Its barriers differed from our DFT code's by a mean 0.004 eV (0.6% of their mean size), and by at most 0.03."], "outcome": "The top is a saddle that was converged on DFT's forces, with a negative curvature along its mode. DFT relaxations from its two sides gave the structures before and after it. Those could stop at 0.05 eV/Å, so either may be a shelf and no true minimum.", "top_above_the_reactants_eV": {"rev-vdW-DF2": 0.49, "r²SCAN+rVV10": 0.58, "optB88-vdW": 0.44, "RPBE": 0.5, "range": "0.14 eV, 28% of their mean size (0.14 eV without RPBE)"}, "reaction_energy_eV": {"rev-vdW-DF2": -0.03, "r²SCAN+rVV10": -0.02, "optB88-vdW": -0.09, "RPBE": -0.19, "range": "0.17 eV, of values near zero (0.07 eV without RPBE)", "signs": "too near zero to tell"}, "rates": {"about": "By transition-state theory, at kT/h over the highest in free energy of the top and the two sides, with no tunnelling, diffusion or count of equivalent paths. Where two fragments meet, a constant is per site, and is to be multiplied by both coverages. The adsorbate's atoms vibrate harmonically on a rigid slab, with imaginary modes and those under 50 cm⁻¹ raised to that, which understates the entropy of what is loosely bound.", "°C": [200, 300, 400], "forward": {"rev-vdW-DF2_zero_point_change_to_the_top_eV": -0.01, "rev-vdW-DF2_prefactor_over_the_top_at_300_°C_per_s": "4.1e+12", "log10_rate_constant_per_s": {"rev-vdW-DF2": [7.5, 8.4, 9.0], "r²SCAN+rVV10": [6.5, 7.6, 8.4], "optB88-vdW": [8.0, 8.8, 9.4], "RPBE": [7.4, 8.3, 9.0], "range": [1.5, 1.2, 1.0], "range_without_RPBE": [1.5, 1.2, 1.0]}}, "backward": {"rev-vdW-DF2_zero_point_change_to_the_top_eV": 0.0, "rev-vdW-DF2_prefactor_over_the_top_at_300_°C_per_s": "1.3e+12", "log10_rate_constant_per_s": {"rev-vdW-DF2": [6.6, 7.6, 8.2], "r²SCAN+rVV10": [5.7, 6.8, 7.6], "optB88-vdW": [6.5, 7.4, 8.1], "RPBE": [4.7, 6.0, 6.9], "range": [1.9, 1.6, 1.3], "range_without_RPBE": [0.9, 0.8, 0.6]}}}, "in_rev-vdW-DF2": {"apart": {"Hf(NH)Cl2*": "Hf to 4 Hf and 1 N; Cl to 1 Hf (×2); N to 1 Hf", "Hf(NH)Cl*": "Hf to 4 Hf and 1 N; Cl to 1 Hf; N to 1 Hf", "Cl*": "Cl to 1 Hf"}, "along_the_path": {"before": {"eV_against_the_top_on_the_structures_mesh": -0.42, "parting_Hf1–Cl3_Å": 2.57, "bonded": "Hf to 4 Hf and 1 N; Cl to 1 Hf (×2); N to 1 Hf"}, "top": {"eV_against_the_top_on_the_structures_mesh": 0.0, "parting_Hf1–Cl3_Å": 3.47, "bonded": "Hf to 4 Hf and 1 N; Cl to 1 Hf; Cl to 2 Hf; N to 1 Hf"}, "after": {"eV_against_the_top_on_the_structures_mesh": -0.4, "parting_Hf1–Cl3_Å": 5.21, "bonded": "Hf to 4 Hf and 1 N; Cl to 1 Hf (×2); N to 1 Hf"}}, "at_the_top": {"bonds_to_the_slab_Å": {"Hf1–N(s)": [2.07], "Hf1–Hf(s)": [3.05, 3.06, 3.18, 3.26], "Cl2–Hf(s)": [2.66], "Cl3–Hf(s)": [2.61, 3.12], "N4–Hf(s)": [2.13]}, "own_bonds_Å": {"Hf1–Cl2": 2.53, "Hf1–N4": 1.98, "N4–H5": 1.02}, "bader_charge_e": -1.16, "bader_charges_e": {"Hf1": 1.44, "Cl2": -0.73, "Cl3": -0.74, "N4": -1.48, "H5": 0.36}, "work_function_eV": {"clean": 2.87, "with_it": 3.75}, "d_band_centre_of_the_bonded_atoms_when_clean_eV": 1.44, "largest_move_of_a_slab_atom_Å": 0.26, "wavenumbers_cm-1": "71i 60 86 88 116 153 159 164 221 266 421 435 589 640 3433", "structure_Å": "Hf1 0.00 0.00 2.09; Cl2 2.24 -1.06 2.61; Cl3 2.23 2.65 2.36; N4 -1.71 1.00 2.21; H5 -2.35 1.39 2.91; Hf(s) -0.97 -1.98 -0.02; Hf(s) 1.16 2.23 0.02; Hf(s) -2.01 1.17 0.11; Hf(s) 2.16 -0.93 -0.05; N(s) 0.08 0.14 0.03; Hf(s) 4.10 3.16 -0.08"}}, "run_times": ["a search for a fragment's poses with the learned potential PET-MAD (85 atoms): 356 s on 16 vCPUs (AMD EPYC).", "a search for a step's saddles with the learned potential PET-MAD (85 atoms): 826 s on 16 vCPUs (Intel Xeon).", "rev-vdW-DF2 search for a saddle and its ends in our DFT code, with the learned potential PET-MAD choosing the steps (85 atoms): 719 s on 16 vCPUs (AMD EPYC).", "rev-vdW-DF2 relaxation of a slab in our DFT code (80 atoms): 41 s on 16 vCPUs (AMD EPYC).", "rev-vdW-DF2 single point on a slab in our DFT code, with a search for lower electronic states, 3 runs (80 to 85 atoms): 50 to 641 s each on 16 vCPUs (AMD EPYC, Intel Xeon).", "r²SCAN+rVV10 single point on a slab in our DFT code, with a search for lower electronic states, 2 runs (80 to 85 atoms): 185 to 237 s each on 16 vCPUs (AMD EPYC).", "optB88-vdW single point on a slab in our DFT code, with a search for lower electronic states, 2 runs (80 to 85 atoms): 68 to 107 s each on 16 vCPUs (AMD EPYC).", "RPBE single point on a slab in our DFT code, with a search for lower electronic states, 2 runs (80 to 85 atoms): 60 to 95 s each on 16 vCPUs (AMD EPYC).", "searches for saddles and their ends with a learned potential, and not DFT (85 atoms): 29 s on one shared H100.", "rev-vdW-DF2 force constants of an adsorbate by finite differences in our DFT code (85 atoms): 841 s on 16 vCPUs (Intel Xeon)."]}